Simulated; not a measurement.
{"formula": "Ag2ZnF5", "space_group": "Cmcm", "property": "band gap", "method": {"name": "HSE06, without phonons or spin–orbit coupling", "program": "dft", "known_error": "In our tests HSE06 left no gap in two magnets that are measured to have one of about 1 eV or more."}, "notes": ["The calculation keeps the crystal's symmetry, so it could miss a gap that needs orbitals or charges to order, or atoms to pair.", "The remaining notes are on the crystal's structure and ground state.", "Without a U, r²SCAN can turn an insulating oxide or halide with moments into a metal.", "r²SCAN can give a metal moments that are too large, or that the real one lacks, and can choose the wrong order."], "caution": "The crystal's structure or ground state is in some doubt; see the notes after the results.", "structure": {"cell": {"a": 4.317, "b": 10.899, "c": 10.53}, "sites": [["Ag", "8f", 0, 0.1466, 0.0831], ["Zn", "4c", 0, 0.8118, 0.25], ["F", "4c", 0, 0.2785, 0.25], ["F", "8f", 0, 0.0706, 0.6136], ["F", "8f", 0, 0.3227, 0.6101]], "relaxed_in": "r²SCAN", "starting_structure": "a calculated one from the Alexandria database"}, "values": {"band_gap_eV": 0.0, "sizes_of_the_largest_moments_within_atomic_spheres_μB": {"Ag": 0.33}}, "ground_state": {"method": "r²SCAN", "program": "dft", "energy_above_hull_meV_per_atom": 74, "band_gap_eV": 0.0, "magnetic_order": "antiferromagnetic", "kind_of_order_is_decided_in_this_method": false}, "notes_on_the_results": {"notes": ["The remaining notes are on the crystal's structure and ground state.", "Another structure of this formula, one from Alexandria in space group Cc, lies 36 meV per atom below the crystal.", "The magnetic order is undecided, since the lowest states are too close to rank with confidence."]}, "run_times": {"this_property": ["HSE06 single point with band energies (16 atoms, 96 k-points, bands at 5 k-points, spin-polarised): 2.6 min on 16 vCPUs (AMD EPYC).", "HSE06 single point with band energies (16 atoms, 96 k-points, bands at 5 k-points, spin-polarised): 81 s on 32 vCPUs (Intel Xeon).", "PBEsol+U single point, 2 runs (16 atoms, 12 k-points, spin-polarised): 9 to 11 s each on 4 vCPUs (AMD EPYC).", "PBEsol+U search for the lowest filling of the orbitals (16 atoms, 12 k-points, spin-polarised, light settings): 26 s on 4 vCPUs (AMD EPYC).", "Together these used 88 vCPU-minutes."]}}